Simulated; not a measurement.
{"formula": "HfTiZnIn", "space_group": "P4mm", "property": "magnetic moments under pressure", "method": {"name": "r²SCAN, from cells of slightly less and more volume with the shape and atoms relaxed, at 0 K", "program": "dft", "known_error": "In our tests of r²SCAN on three strongly magnetic metals, the net moment's fall with pressure was within 12% of the measured one in two of them, but three times too small in YFe₂, and in 29 crystals whose d ln m/d ln V was 1 or more, another meta-GGA found no magnetic order in half, and typically differed by a factor of two in the rest."}, "notes": ["The values leave out spin–orbit coupling.", "The remaining notes are on the crystal's structure and ground state.", "r²SCAN can give a metal moments that are too large, or that the real one lacks, and can choose the wrong order."], "caution": "The crystal's structure or ground state is in some doubt; see the notes after the results.", "values": {"log_moment_slope_with_log_volume": 1.33, "hydrostatic_bulk_modulus_GPa": 106}, "structure": {"cell": {"a": 2.992, "c": 8.264}, "sites": [["Hf", "1a", 0, 0, 0], ["Ti", "1a", 0, 0, 0.4521], ["Zn", "1b", 0.5, 0.5, 0.233], ["In", "1b", 0.5, 0.5, 0.7166]], "relaxed_in": "r²SCAN", "starting_structure": "a calculated one from the Alexandria database"}, "ground_state": {"method": "r²SCAN", "program": "dft", "energy_above_hull_meV_per_atom": 43, "magnetic_order": "ferromagnetic", "kind_of_order_is_decided_in_this_method": false}, "notes_on_the_results": {"notes": ["With 2% less and more volume (steps of 0.02 in ln V), and the shape and atoms relaxed, in the same magnetic order, the pressure changes by +2.22 and −2.03 GPa, which is a bulk modulus of 106 GPa. Each 1% of volume changes a by 0.33% and c by 0.34%.", "The integral of the spin density's size, which is 0.34 μB per atom, changes by −2.68% when squeezed and by +2.62% when stretched, so d ln m/d ln V is 1.33. The net moment changes by −0.030 and +0.029 μB per formula unit.", "The remaining notes are on the crystal's structure and ground state.", "The magnetic order is undecided, since the lowest states are too close to rank with confidence."]}, "run_times": {"this_property": ["r²SCAN relaxation in a fixed cell, 7 runs (4 atoms, 2,890 k-points, spin-polarised): from 29 s (4 steps) to 40 s (2 steps) on 16 vCPUs, summing to 4.0 min."]}}